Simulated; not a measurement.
{"formula": "RuIr3Si2", "space_group": "Pmc2_1", "property": "Bader charges", "method": {"name": "r²SCAN, with Bader's analysis of the density", "program": "our DFT code", "known_error": "In our tests on over 100 crystals, our DFT code's and VASP's mean charges of an element differed by 0.01 e in the median, and by about 0.3 e at most, in perchlorates, where our DFT code's match a calculation with all the electrons."}, "notes": ["Sites are numbered by element in the order of the structure's list, and are given only where an element's atoms differ by 0.05 e or more.", "A Bader charge is not an oxidation state: in a salt it's usually smaller, and in an alloy it also counts how the atoms share the space.", "Our own script averages the atoms' charges, and gives any maximum of the density on a bond between two like atoms of a non-metal or metalloid to those atoms.", "Electrons between the atoms, as in an electride, count as an atom's unless the density has a maximum there.", "The values leave out spin–orbit coupling."], "values": {"mean_charges_e": {"Ru": -0.2, "Ir": -0.85, "Si": 1.38}, "charges_of_unlike_sites_e": {"Ir1": -0.85, "Ir2": -1.09, "Ir3": -0.62, "Si1": 1.45, "Si2": 1.3}, "mean_basin_volumes_Å3": {"Ru": 14.3, "Ir": 16.6, "Si": 7.9}}, "structure": {"cell": {"a": 3.982, "b": 7.557, "c": 5.313}, "sites": [["Ru", "2a", 0, 0.0463, 0], ["Ir", "2a", 0, 0.3249, 0.3586], ["Ir", "2b", 0.5, 0.1794, 0.6844], ["Ir", "2b", 0.5, 0.4523, 0.045], ["Si", "2a", 0, 0.3466, 0.8159], ["Si", "2b", 0.5, 0.1415, 0.2364]], "relaxed_in": "r²SCAN", "starting_structure": "a calculated one from the Alexandria database"}, "ground_state": {"method": "r²SCAN", "program": "our DFT code", "energy_above_hull_meV_per_atom": 67, "magnetic_order": "none"}, "run_times": {"this_property": ["Our DFT code, r²SCAN single point with Bader charges (12 atoms, 560 k-points): 92 s on 4 vCPUs (AMD EPYC)."]}}